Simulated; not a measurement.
{"formula": "BaNi2Ga2", "space_group": "P2_1/c", "property": "orbital make-up of the electronic states", "method": {"name": "r²SCAN, with Löwdin's projections of the states", "program": "our DFT code", "known_error": "In our tests on 61 crystals, our DFT code and VASP agreed within 0.05 eV on a centre and 1 point on a share nine times in ten, but another choice of orbitals often changes a share by 10 to 60% of itself, and typically moves a centre by 0.1 eV, or by 0.3 for an early metal's d and 0.7 for a metal's p."}, "notes": ["Our DFT code projects the states on free atoms' orbitals, made orthogonal by Löwdin's method, and our own script averages over energy, so counts and shares are approximate.", "A shell's centre is the mean energy of the middle 80% of its filled states, over all its element's atoms, and its marks are the means around their 10% and 90% points. Its count includes its share of the bonds, so a formally empty shell has one too.", "Energies are from the Fermi level, and states are counted down to −12 eV, or −17 for Ba 5p, Ga 4s and Ga 4p. A shell may have gaps between its marks, so its centre is a mean and needn't be a level. Weight in a distant band can pull a mark far out, and the centre too.", "Densities of states are of both spins, and are converged to about 5%, except beside narrow peaks and in dips. Those at the Fermi level are averaged over about 0.1 eV, so beside a steep edge they take in its tail.", "The rest of the states lies in shells that aren't named, such as most elements' outer s, or in no orbital, as between the atoms. Most metals' empty p shells aren't projected on, so their neighbours' counts and shares take in part of that weight.", "The empty d shell of Ba is projected on for the shares, and not for the counts.", "The d shell of Ba is wide enough to take in part of the neighbours' states, so its weight at the Fermi level can be too high.", "These states are calculated without spin–orbit coupling, which would split Ba 5p."], "values": {"filled_shells": {"Ba 5p": {"electrons_per_atom": 5.9, "centre_eV": -13.51, "lower_mark_eV": -13.8, "upper_mark_eV": -12.7}, "Ni 3d": {"electrons_per_atom": 8.9, "centre_eV": -1.83, "lower_mark_eV": -2.8, "upper_mark_eV": -1.1}, "Ga 4s": {"electrons_per_atom": 1.4, "centre_eV": -6.43, "lower_mark_eV": -8.2, "upper_mark_eV": -2.7}, "Ga 4p": {"electrons_per_atom": 2.5, "centre_eV": -2.48, "lower_mark_eV": -6.6, "upper_mark_eV": -0.5}}, "states_at_the_fermi_level_per_eV_per_atom": 0.5, "mean_states_per_eV_per_atom_in_ranges_from_the_fermi_level": {"−1.5 to 0 eV": 0.97, "−0.3 to 0 eV": 0.47, "0 to 0.3 eV": 0.46, "0 to 1.5 eV": 0.52}, "shares_at_the_fermi_level_percent": {"Ga 4p": 36, "Ni 3d": 33, "Ba 5d": 19, "Ga 4s": 4, "the rest": 8}, "states_at_the_fermi_level_per_eV_per_atom_of_its_element": {"Ba 5d": 0.48, "Ni 3d": 0.42, "Ga 4s": 0.046, "Ga 4p": 0.45}}, "structure": {"cell": {"a": 8.108, "b": 6.438, "c": 7.719, "beta": 95.07}, "sites": [["Ba", "4e", 0.2349, 0.1068, 0.4933], ["Ni", "4e", 0.1527, 0.6741, 0.6698], ["Ni", "4e", 0.3686, 0.6037, 0.3913], ["Ga", "4e", 0.0722, 0.5757, 0.3689], ["Ga", "4e", 0.4432, 0.6489, 0.6877]], "relaxed_in": "r²SCAN", "starting_structure": "a calculated one from the Open Quantum Materials Database"}, "ground_state": {"method": "r²SCAN", "program": "our DFT code", "energy_above_hull_meV_per_atom": 24, "magnetic_order": "none"}, "notes_on_the_results": {"notes": ["Within 1.5 eV of the Fermi level the density of states, per eV and atom and averaged over about 0.1 eV, is highest (3.80) at the lower end of that range. Within 1.5 eV of the Fermi level it is lowest (0.37) at −0.30 eV."]}, "run_times": {"this_property": ["Our DFT code, r²SCAN single point with density of states, 2 runs (20 atoms, 150 k-points, 720-point k-mesh for the density of states): 1.7 to 2.8 min each on 16 vCPUs.", "Of these, the runs added for the analysis of the shells (methods run: r²SCAN) used 27 vCPU-minutes.", "Of these, the runs added for the analysis of the Fermi level (methods run: r²SCAN) used 45 vCPU-minutes.", "A calculation may also rest on runs that weren't added for it."]}}